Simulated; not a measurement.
{"title": "A matched pair for the selective deposition of Ru: Ru(tmm)(CO)₃, with Si(nPr)(OMe)₃ as the inhibitor, on Mo(110) and on SiO₂", "precursor": "Ru(tmm)(CO)₃ [tricarbonyl(trimethylenemethane)ruthenium]", "inhibitor": "Si(nPr)(OMe)₃ [trimethoxy(propyl)silane]", "co-reactant": "H₂ [hydrogen]", "series": ["Selective deposition: Ru(tmm)(CO)₃ [tricarbonyl(trimethylenemethane)ruthenium], after Si(nPr)(OMe)₃ [trimethoxy(propyl)silane], on two surfaces. The first is each member in turn, and the second is amorphous SiO₂ with 4.1 OH per nm²", "Selective deposition: each precursor, after Si(nPr)(OMe)₃ [trimethoxy(propyl)silane], on two surfaces. The first is bare Mo(110), and the second is amorphous SiO₂ with 4.1 OH per nm²", "Selective deposition: Ru(tmm)(CO)₃ [tricarbonyl(trimethylenemethane)ruthenium], after each inhibitor, on two surfaces. The first is bare Mo(110), and the second is amorphous SiO₂ with 4.1 OH per nm²"], "method": "Plane-wave PAW DFT, on periodic slabs. Learned potentials quenched any glass and proposed the poses and paths, and r²SCAN+rVV10 refined the lowest, so it gives the structures, bond lengths and charges. The other functionals' energies are single points on those structures, with hybrids only where the slab has a gap. A lower pose or path may exist, and only a few sorts of first reaction were searched. On a layer those were up to three sorts at what is left of the surface, and one attack on the inhibitor.", "known_errors": "Such calculations failed our test of whether they predict a measured selectivity. A kinetic rule, which we fixed beforehand, turned their energies into a call of growth on one surface, on the other, or with no selectivity. It was right for 22 of 50 published cases (44%), where always saying “no selectivity” is right for 25. Of the 25 selective cases it got 6 and had 3 backwards, and it called 9 of the other 25 selective. Where all the functionals agreed it was right for 19 of 38. On 24 further cases it got 11, as does that same guess. This tests the slabs, the energies and that rule together, and says nothing of any one energy's accuracy. The simpler comparisons of rates that are given here weren't tested themselves, and neither they nor the methods' agreement should be read as a forecast of whether or where a film grows. Each surface is one small, ideal patch, which is taken to stay as it is. A rate is that of the most reactive site that was found, however scarce, so a face with few such sites can seem as reactive as one with many. Steps, grain boundaries, dirt, later reactions, the precursor's decomposition in the gas and the growth of nuclei are left out, so a ratio of first steps' rates isn't a film's selectivity. This method's transition states missed our check against measurements: r²SCAN+rVV10 put 18 of 19, mostly of small molecules on silicon and metals, lower against the gas than experiments do, and was off by 0.38 eV on average (76% of their mean size, or 3.7 decades in a rate at 250 °C), and rev-vdW-DF2 by 0.30 eV (59%). A second check judged r²SCAN+rVV10's mean errors by pass marks that we fixed beforehand. Its measurements are mostly of small molecules, and its desorptions mostly of weakly bound ones, near 200 K. The 55 free-energy barriers to desorption from metals were 22% off, mostly too high, which passes, but is no better than guessing one value for all (rev-vdW-DF2 was 30% off, mostly too low, and misses). Without Au and Ag r²SCAN+rVV10's error is 32%, which would miss. The 31 on bare oxides and graphite were 18% off, which passes (rev-vdW-DF2 was 29% off, and misses). The 20 prefactors of desorption were 1.5 decades off, mostly too high, which only just passes, but is no better than guessing one value for all. The 16 free-energy barriers to a first reaction on metals were 26% off, mostly too low, which misses (rev-vdW-DF2 was 26% off, mostly too low, and misses). The 14 free-energy barriers to a layer's decomposition on metals were 51% off, mostly too high, which misses, and is no better than guessing one value for all (rev-vdW-DF2 was 50% off, and misses). The worst was four times too high, in a perfect layer that left its fragments no free site, and 3 more layers gave no value. The 10 chances that a precursor reacts at a collision were 4.2 decades off, too high in 8, which misses, and is no better than guessing one value for all (rev-vdW-DF2 was 4.0 decades off, too high in 8, and misses). About half of those references are our estimates from the dose that saturates a face, whereas the calculation is for its best site. The 12 chances that H₂ or CH₄ reacts at a collision with a metal were 1.6 decades off, too high in 12, which passes (rev-vdW-DF2 was 1.0 decades off, too high in 10, and passes). The 43 full layers' densities were 27% off, which misses. On metals the outcome was right for 42 of 43 molecules that react on heating, and 18 of 27 that leave whole, which misses. Another 5 of its slowest cases hadn't ended. No rate was checked for a precursor of Mo, Ru or Hf, on a native oxide, or for any precursor on a layer. The SiO₂ slab isn't in its lowest form. The values here count from the slab as it was prepared, unless they say otherwise.", "definitions": "Energies are electronic ones, in eV, with no zero-point term. A binding energy, a top and a reaction energy count from the surface and the molecule apart, and are negative where they lie lower. A reaction's top is its highest saddle, or what stands in for one, and its products may lie higher still. Its barrier is that top above the whole molecule's bound state, as it's given. No barrier was searched between that state and the gas or a path's start, so the desorption barrier is taken as the binding's size. A reaction's values are those of the site where its path was followed, and its product may lie lower at another. A table of the fastest reaction's rates takes each method's own fastest at each temperature. But on a layer each reaction's way in from the gas was followed too, and gives the top where it's the harder step. A layer's loss counts from the intact layer, with any co-reactant apart. It's that of one of the better-held molecules, so a weaker one may go sooner, and the last ones later. A method that has no value for it is given r²SCAN+rVV10's in the fates. Those and the uptakes are a freshly dosed layer's, before any co-reactant. A star marks what is bound to the surface, and ·H a molecule or ligand that has taken up a hydrogen.", "rates": {"about": "Rates are by transition-state theory, from each named method's energies on r²SCAN+rVV10's structures, with a value for each temperature. The spread is the range of the methods' logarithms. rev-vdW-DF2 and optB88-vdW are close kin, so their agreement shows little. Gases are ideal, with their translation, rigid rotation, symmetry number and spin. Calculated vibrations are r²SCAN+rVV10's harmonic ones, of the whole molecule and of the surface's light atoms that it engages. A small imaginary one counts as real, and any under 50 cm⁻¹ is raised to that. Estimated vibrations come from a rule of ours, which turns a gas's rigid motions into soft vibrations and is fitted to calculated ones, so their prefactors are only typical ones. On 919 calculated states, most of them outside that fit, it misses the free energy's thermal part by 12% on average (about 13-fold in a rate at 280 °C), and by far more with bulky ligands, so it's shifted to match a like calculated state where there is one. For a bulky precursor that is bonded or reacting on an insulator's layer, that shift instead comes from fits of ours to how tightly its structure is held, made on about 4,000 calculated states. With each face left out in turn, they miss those states' thermal part by 5% on average (about threefold in a rate at 250 °C). They're less sure in the most crowded states, and at a top that is no saddle. On a conductor's layer the same fits are used, and are less sure, since they were made on insulators. They're corrected there by half of their mean miss on the clean face, for that precursor or else for others. Every site is taken to cover 0.2 nm², to match the calculated one, to ignore its neighbours and to trap each molecule that strikes it while it's empty. Desorption follows from that by detailed balance. “At once” marks a constant over kT/h, about 10¹³ s⁻¹, where this theory fails and no spread is given. A reaction's rate is how fast an unreacted site is converted for good, if that were its only reaction. A product can fall back until its by-product leaves, or until a further step uses it up, which is assumed to take a second. Only the time that a site spends unreacted is counted, so a rate can exceed that step's. A layer's group that leaves as a molecule counts as lost only once it's in the gas. An H atom that splits off an arriving molecule on a metal is assumed not to return. The rate includes the wait for a molecule, so it can't exceed the collisions, and methods that all reach that limit may still differ on the barrier. Tunnelling, other conformers and a weakly bound molecule's free gliding are left out, so the spread isn't the whole error. These are single steps on an ideal face, and not rates of growth.", "celsius": [150, 250, 350], "pressures_Pa": {"precursor": 10, "inhibitor": 100, "co-reactant": 100}}, "surfaces": {"Mo(110)": {"is": "bare Mo(110)", "work_function_eV": {"r²SCAN+rVV10": 4.74}}, "SiO₂": {"is": "amorphous SiO₂ with 4.1 OH per nm²", "note": "This is one patch of 1.5 nm² of one glass, whose sites differ from each other and from other patches'. It has strained small rings, and hollows about 5 Å deep.", "its_form_here": "These are the values of another form of the surface, 0.02 eV below the prepared one in r²SCAN+rVV10, to which it relaxed once a molecule was taken off.", "slab's_band_edges_from_the_vacuum_eV": {"r²SCAN+rVV10": {"highest_filled": -7.92, "lowest_empty": -1.73}, "HSE06-D3(BJ)": {"highest_filled": -8.86, "lowest_empty": -1.55}}}}, "precursor_on_the_clean_surfaces": {"Mo(110)": {"cell": "1.12 nm², 64 atoms before the gas, 3×3 k-points and 540 eV", "doubts": ["Some of these results are doubtful; see the notes after them."], "whole_molecule": {"held_by": "4 bonds between its Ru and the face's Mo, 12 bonds between its C and the face's Mo and 3 bonds between its O and the face's Mo", "shortest_distances_Å": {"its Ru to the face's Mo": 2.58, "its C to the face's Mo": 2.08, "its O to the face's Mo": 2.05}, "its_most_stretched_bond": "Ru–C, by 74%", "bader_charge_of_the_bound_molecule_e": -3.07, "binding_energy_eV": {"r²SCAN+rVV10": -5.73, "rev-vdW-DF2": -5.14, "optB88-vdW": -4.86, "spread": "0.87 eV (15%)"}, "vibrations": "calculated", "desorption": {"log10_prefactor_per_second_at_250_C": 20.3, "log10_rate_constant_per_second": {"r²SCAN+rVV10": [-49.7, -36.3, -27.3], "rev-vdW-DF2": [-42.7, -30.7, -22.5], "optB88-vdW": [-39.4, -27.9, -20.2], "spread": [10.3, 8.4, 7.1]}}}, "fastest_reaction_by_r²SCAN+rVV10_at_250_C": {"equation": "Ru(tmm)(CO)₃ → C₇H₅O₃Ru* + H*, by C–H scission", "sort": "scission of one of its C–H bonds", "lengths_at_its_top_Å": {"C–H, parting": 1.61}, "bader_charge_of_the_gas's_atoms_at_its_end_e": -3.65, "barrier_eV": {"r²SCAN+rVV10": 0.55, "rev-vdW-DF2": 0.54, "optB88-vdW": 0.58, "spread": "0.04 eV (7%)"}, "top_eV": {"r²SCAN+rVV10": -5.18, "rev-vdW-DF2": -4.61, "optB88-vdW": -4.29, "spread": "0.89 eV (17%)"}, "reaction_energy_eV": {"r²SCAN+rVV10": -6.09, "rev-vdW-DF2": -5.43, "optB88-vdW": -5.11, "spread": "0.98 eV (16%)"}, "vibrations": "calculated and estimated", "log10_prefactor_per_second_at_250_C": 13.3}, "log10_rate_of_the_fastest_reaction_per_site_per_second": {"r²SCAN+rVV10": [4.2, 4.2, 4.1], "rev-vdW-DF2": [4.2, 4.2, 4.1], "optB88-vdW": [4.2, 4.2, 4.1], "spread": [0.0, 0.0, 0.0]}, "other_reactions": [{"equation": "Ru(tmm)(CO)₃ → Ru(tmm)(CO)₂* + CO*", "doubts": ["Some of these results are doubtful; see the notes after them."], "r²SCAN+rVV10": {"reaction_energy_eV": -5.9}, "notes_on_the_results": {"doubts": ["At 250 °C its product mostly falls back.", "Another proposed path, which might be lower, came to nothing in DFT.", "Its reaction energy is that of a lower form of the product, to which no way was calculated."]}}], "notes_on_the_results": {"doubts": ["The bound molecule has a bond far longer than in the gas (Ru–C, by 74%), so it's only loosely called whole. Its binding, and the barriers that count from it, are those of a molecule that has already opened or partly come apart."]}}, "SiO₂": {"cell": "1.45 nm², 101 atoms before the gas, 1×1 k-points and 540 eV", "whole_molecule": {"held_by": "1 hydrogen bond between its O and the face's H", "shortest_distances_Å": {"its O to the face's H": 2.04}, "bader_charge_of_the_bound_molecule_e": 0.04, "binding_energy_eV": {"r²SCAN+rVV10": -0.86, "rev-vdW-DF2": -0.73, "optB88-vdW": -1.06, "HSE06-D3(BJ)": -0.93, "ωB97M-V": -0.89, "spread": "0.33 eV (38%)"}, "vibrations": "calculated", "desorption": {"log10_prefactor_per_second_at_250_C": 17.6, "log10_rate_constant_per_second": {"r²SCAN+rVV10": [8.8, 10.5, 11.6], "rev-vdW-DF2": [10.3, 11.7, 12.7], "optB88-vdW": [6.3, 8.5, 9.9], "HSE06-D3(BJ)": [7.9, 9.8, 11.0], "ωB97M-V": [8.4, 10.2, 11.4], "spread": [4.0, 3.2, 2.8]}}}, "fastest_reaction_by_r²SCAN+rVV10_at_250_C": {"equation": "O–H* + Ru(tmm)(CO)₃ → O–Ru(CO)₃(tmm·H)*", "doubts": ["Some of these results are doubtful; see the notes after them."], "sort": "addition of the face's O–H to its tmm ligand and its Ru", "lengths_at_its_top_Å": {"O–H, parting": 1.51, "H–C, forming": 1.3, "Ru–O, forming": 3.41}, "bader_charge_of_the_gas's_atoms_at_its_end_e": 0.73, "barrier_eV": {"r²SCAN+rVV10": 1.03, "rev-vdW-DF2": 0.96, "optB88-vdW": 0.96, "HSE06-D3(BJ)": 1.05, "ωB97M-V": 1.02, "spread": "0.09 eV (9%)"}, "top_eV": {"r²SCAN+rVV10": 0.17, "rev-vdW-DF2": 0.24, "optB88-vdW": -0.1, "HSE06-D3(BJ)": 0.12, "ωB97M-V": 0.13, "spread": "0.34 eV (200%)"}, "reaction_energy_eV": {"r²SCAN+rVV10": -1.23, "rev-vdW-DF2": -1.05, "optB88-vdW": -1.39, "HSE06-D3(BJ)": -1.19, "ωB97M-V": -1.33, "spread": "0.34 eV (28%)"}, "vibrations": "calculated", "log10_prefactor_per_second_at_250_C": 12.0, "notes_on_the_results": {"doubts": ["By r²SCAN+rVV10 at 250 °C its product mostly falls back, so its rate rests on the assumed further step, and would be higher if that is quicker.", "Its reaction energy is that of a lower form of the product, to which no way was calculated."]}}, "log10_rate_of_the_fastest_reaction_per_site_per_second": {"r²SCAN+rVV10": [-3.4, -3.8, -5.5], "rev-vdW-DF2": [-4.3, -5.5, -6.9], "optB88-vdW": [-0.3, -2.2, -4.2], "HSE06-D3(BJ)": [-2.8, -4.1, -5.8], "ωB97M-V": [-3.0, -3.0, -4.6], "spread": [4.0, 3.3, 2.7]}, "other_reactions": [{"equation": "Ru(tmm)(CO)₃ → Ru(tmm)(CO)₂* + CO", "doubts": ["Some of these results are doubtful; see the notes after them."], "r²SCAN+rVV10": {"reaction_energy_with_the_by_product_in_the_gas_eV": 0.93}, "notes_on_the_results": {"doubts": ["Its saddle is very loose, or another motion's."]}}]}}, "inhibitor_on_the_clean_surfaces": {"Mo(110)": {"cell": "1.12 nm², 64 atoms before the gas, 3×3 k-points and 540 eV", "doubts": ["Some of these results are doubtful; see the notes after them."], "whole_molecule": {"held_by": "2 bonds between its Si and the face's Mo and 4 bonds between its O and the face's Mo", "shortest_distances_Å": {"its Si to the face's Mo": 2.6, "its O to the face's Mo": 2.15}, "its_most_stretched_bond": "Si–O, by 22%", "bader_charge_of_the_bound_molecule_e": -0.93, "binding_energy_eV": {"r²SCAN+rVV10": -2.03, "rev-vdW-DF2": -1.76, "optB88-vdW": -1.78, "spread": "0.27 eV (13%)"}, "vibrations": "calculated", "desorption": {"log10_prefactor_per_second_at_250_C": 21.5, "log10_rate_constant_per_second": {"r²SCAN+rVV10": [-2.1, 2.4, 5.5], "rev-vdW-DF2": [1.1, 5.0, 7.6], "optB88-vdW": [0.9, 4.8, 7.5], "spread": [3.2, 2.6, 2.1]}}}, "fastest_reaction_by_r²SCAN+rVV10_at_250_C": {"equation": "Si(nPr)(OMe)₃ → Si(nPr)(OMe)₂* + OMe*", "doubts": ["Some of these results are doubtful; see the notes after them."], "sort": "scission of its Si–OMe bond", "lengths_at_its_top_Å": {"Si–O, parting": 2.57}, "bader_charge_of_the_gas's_atoms_at_its_end_e": -1.19, "barrier_eV": "Its top lies below the bound state that is given.", "top_eV": {"r²SCAN+rVV10": -2.22, "rev-vdW-DF2": -1.93, "optB88-vdW": -1.97, "spread": "0.29 eV (13%)"}, "reaction_energy_eV": {"r²SCAN+rVV10": -3.01, "rev-vdW-DF2": -2.73, "optB88-vdW": -2.78, "spread": "0.28 eV (9%)"}, "vibrations": "calculated", "notes_on_the_results": {"doubts": ["Another proposed path, which might be lower, came to nothing in DFT.", "Its reaction energy is that of a lower form of the product, to which no way was calculated."]}}, "log10_rate_of_the_fastest_reaction_per_site_per_second": {"r²SCAN+rVV10": [5.3, 5.3, 5.2], "rev-vdW-DF2": [5.3, 5.3, 5.2], "optB88-vdW": [5.3, 5.3, 5.2], "spread": [0.0, 0.0, 0.0]}, "other_reactions": [{"equation": "Si(nPr)(OMe)₃ → SiC₅H₁₃O₂* + CH₂O* + H*, in which further bonds part too", "doubts": ["Some of these results are doubtful; see the notes after them."], "r²SCAN+rVV10": {"reaction_energy_eV": -3.41}, "notes_on_the_results": {"doubts": ["Bonds other than its own changed too, and the energies include that.", "Its reaction energy is that of a lower form of the product, to which no way was calculated."]}}], "notes_on_the_results": {"doubts": ["The bound molecule has a bond far longer than in the gas (Si–O, by 22%), so it's only loosely called whole."]}}, "SiO₂": {"cell": "1.45 nm², 101 atoms before the gas, 1×1 k-points and 540 eV", "whole_molecule": {"held_by": "2 hydrogen bonds between its O and the face's H", "shortest_distances_Å": {"its O to the face's H": 1.68}, "bader_charge_of_the_bound_molecule_e": 0.07, "binding_energy_eV": {"r²SCAN+rVV10": -1.42, "rev-vdW-DF2": -1.36, "optB88-vdW": -1.7, "HSE06-D3(BJ)": -1.54, "ωB97M-V": -1.47, "spread": "0.34 eV (24%)"}, "vibrations": "calculated", "desorption": {"log10_prefactor_per_second_at_250_C": 20.5, "log10_rate_constant_per_second": {"r²SCAN+rVV10": [4.8, 7.8, 9.9], "rev-vdW-DF2": [5.6, 8.5, 10.4], "optB88-vdW": [1.5, 5.2, 7.6], "HSE06-D3(BJ)": [3.4, 6.7, 8.9], "ωB97M-V": [4.3, 7.4, 9.5], "spread": [4.1, 3.3, 2.8]}}}, "fastest_reaction_by_r²SCAN+rVV10_at_250_C": {"equation": "O–H* + Si(nPr)(OMe)₃ → O–Si(nPr)(OMe)₂* + MeOH", "sort": "exchange of its OMe with the face's O–H", "lengths_at_its_top_Å": {"O–H, parting": 1.36, "Si–O, parting": 1.78, "H–O, forming": 1.08, "Si–O, forming": 2.09}, "barrier_eV": {"r²SCAN+rVV10": 1.37, "rev-vdW-DF2": 1.32, "optB88-vdW": 1.45, "HSE06-D3(BJ)": 1.47, "ωB97M-V": 1.46, "spread": "0.15 eV (11%)"}, "top_eV": {"r²SCAN+rVV10": -0.06, "rev-vdW-DF2": -0.04, "optB88-vdW": -0.26, "HSE06-D3(BJ)": -0.07, "ωB97M-V": -0.01, "spread": "0.25 eV"}, "reaction_energy_with_the_by_product_in_the_gas_eV": {"r²SCAN+rVV10": -0.9, "rev-vdW-DF2": -0.85, "optB88-vdW": -1.02, "HSE06-D3(BJ)": -1.0, "ωB97M-V": -0.91, "spread": "0.17 eV (19%)"}, "desorption_barrier_of_the_by_product_eV": {"r²SCAN+rVV10": 0.4, "rev-vdW-DF2": 0.32, "optB88-vdW": 0.43, "HSE06-D3(BJ)": 0.33, "ωB97M-V": 0.39, "spread": "0.11 eV (27%)"}, "vibrations": "calculated", "log10_prefactor_per_second_at_250_C": 12.0}, "log10_rate_of_the_fastest_reaction_per_site_per_second": {"r²SCAN+rVV10": [-3.7, -3.2, -3.2], "rev-vdW-DF2": [-3.4, -3.3, -3.3], "optB88-vdW": [-4.5, -1.6, -1.6], "HSE06-D3(BJ)": [-4.8, -3.0, -3.1], "ωB97M-V": [-4.7, -3.6, -3.6], "spread": [1.4, 2.0, 2.0]}}}, "inhibitor_layers": {"Mo(110)": {"form": "a layer of SiC₅H₁₃O₂ and CH₂O from Si(nPr)(OMe)₃, held by Si–Mo and O–Mo bonds (Si(nPr)(OMe)₃ → SiC₅H₁₃O₂* + CH₂O* + ½ H₂)", "doubts": ["Some of these results are doubtful; see the notes after them."], "molecules_in_the_cell": 3, "molecules_per_nm2": 2.0, "height_Å": 6.0, "bonds_to_the_face_of_its_largest_fragment": {"Si–Mo": {"for_each_molecule": 1.0, "mean_Å": 2.5}, "O–Mo": {"for_each_molecule": 1.7, "mean_Å": 2.25}}, "share_of_the_face_hidden_from_above": 0.97, "widest_opening_from_above_Å": 0.8, "widest_opening_with_one_missing_Å": 4.0, "energy_of_adding_the_first_eV": {"r²SCAN+rVV10": -2.9, "rev-vdW-DF2": -2.66, "optB88-vdW": -2.62, "spread": "0.28 eV (10%)"}, "loss_by_heat": {"equation": "C₅H₁₃O₂Si* → C₃H₇* + C₂H₆O₂Si*", "doubts": ["Some of these results are doubtful; see the notes after them."], "top_eV": {"r²SCAN+rVV10": 0.88, "rev-vdW-DF2": 0.86, "optB88-vdW": 0.97, "spread": "0.11 eV (12%)"}, "reaction_energy_eV": {"r²SCAN+rVV10": 0.28, "rev-vdW-DF2": 0.32, "optB88-vdW": 0.47, "spread": "0.19 eV (68%)"}, "vibrations": "calculated and estimated", "log10_rate_of_crossing_its_top_per_molecule_per_second": {"r²SCAN+rVV10": [3.3, 5.1, 6.4], "rev-vdW-DF2": [3.5, 5.3, 6.6], "optB88-vdW": [2.2, 4.3, 5.7], "spread": [1.3, 1.0, 0.9]}, "notes_on_the_results": {"doubts": ["By r²SCAN+rVV10 at 250 °C its product mostly falls back, so its rate of crossing is an upper limit on its decomposing by this path.", "A stretch of its way has no located saddle, and a higher one may lie there.", "In C₅H₁₃O₂Si* → C₃H₇* + C₂H₆O₂Si* nothing was followed to the gas. Its products lie where the path ended, which may be far above their lowest places. So the molecule may decompose nearly as fast as it crosses that top.", "Its molecules also rest on the face by a fully bonded N, O or S. Scissions at that atom weren't searched, so the layer may go far sooner than this."]}}, "loss_by_H₂": {"equation": "C₅H₁₃O₂Si* + H₂ → C₅H₁₄O₂Si + H*", "doubts": ["An estimate of a top's vibrations is raised by 0.07 eV at 500 K, which is the median excess of the calculated ones in like losses.", "Some of these results are doubtful; see the notes after them."], "top_eV": {"r²SCAN+rVV10": 0.94, "rev-vdW-DF2": 0.93, "optB88-vdW": 0.92, "spread": "0.02 eV (2%)"}, "reaction_energy_with_the_by_product_in_the_gas_eV": {"r²SCAN+rVV10": 1.07, "rev-vdW-DF2": 1.0, "optB88-vdW": 1.25, "spread": "0.25 eV (23%)"}, "vibrations": "calculated and estimated", "log10_rate_per_molecule_per_second": {"r²SCAN+rVV10": [-9.4, -6.3, -4.6], "rev-vdW-DF2": [-8.6, -6.1, -4.5], "optB88-vdW": [-8.5, -6.0, -4.4], "spread": [0.9, 0.3, 0.2]}, "notes_on_the_results": {"doubts": ["Its top has no imaginary vibration among the atoms that were moved, so it's very flat, or needs more of the face to move.", "Its saddle is very loose, or another motion's.", "A path with a saddle 1.15 eV lower was passed over, for its poorer product or its other stages.", "The layer is crowded, in that its weakest molecule gains 1.0 eV less than a lone one in r²SCAN+rVV10. Any one molecule's loss can relieve that, so a fast loss may only thin the layer."]}}, "notes_on_the_results": {"doubts": ["A lone molecule's first product reacted further as DFT relaxed it, and the layer is of what it became. In a crowded layer that might not happen.", "The program warned of the cell with 4 molecules (density in vacuum)."]}}, "SiO₂": {"form": "a layer of SiC₅H₁₃O₂ from Si(nPr)(OMe)₃, held by Si–O bonds, in place of some of the face's H (Si(nPr)(OMe)₃ + H* → SiC₅H₁₃O₂* + CH₄O)", "molecules_in_the_cell": 4, "molecules_per_nm2": 2.8, "height_Å": 4.7, "bonds_to_the_face": {"Si–O": {"for_each_molecule": 1.0, "mean_Å": 1.64}}, "hydrogen_bonds": {"the face's O–H to its O": {"for_each_molecule": 0.2, "mean_Å": 1.66}}, "share_of_the_face_hidden_from_above": 0.97, "widest_opening_from_above_Å": 0.7, "widest_opening_with_one_missing_Å": 4.2, "face's_protons_left_in_the_cell": {"O–H": 2}, "energy_of_adding_the_first_eV": {"r²SCAN+rVV10": -0.97, "rev-vdW-DF2": -0.94, "optB88-vdW": -1.12, "HSE06-D3(BJ)": -1.1, "ωB97M-V": -1.0, "spread": "0.18 eV (19%)"}, "loss_by_heat": {"equation": "C₅H₁₃O₂Si* + H* → C₃H₈ + C₂H₆O₂Si*", "doubts": ["The step C₅H₁₃O₂Si* + H* → C₃H₈ + C₂H₆O₂Si* uses up a cell's 2 remaining acidic H, so by itself it can take at most 2 of its 4 molecules, and only thins the layer.", "Some of these results are doubtful; see the notes after them."], "top_eV": {"r²SCAN+rVV10": 2.6, "rev-vdW-DF2": 2.54, "optB88-vdW": 2.65, "HSE06-D3(BJ)": 2.67, "ωB97M-V": 2.79, "spread": "0.25 eV (10%)"}, "reaction_energy_with_the_by_product_in_the_gas_eV": {"r²SCAN+rVV10": -0.63, "rev-vdW-DF2": -0.66, "optB88-vdW": -0.49, "HSE06-D3(BJ)": -0.66, "ωB97M-V": -0.55, "spread": "0.17 eV (27%)"}, "vibrations": "calculated", "log10_rate_per_molecule_per_second": {"r²SCAN+rVV10": [-17.2, -11.5, -7.6], "rev-vdW-DF2": [-16.5, -10.9, -7.1], "optB88-vdW": [-17.7, -11.9, -8.0], "HSE06-D3(BJ)": [-17.9, -12.1, -8.1], "ωB97M-V": [-19.4, -13.3, -9.1], "spread": [2.9, 2.4, 2.0]}, "notes_on_the_results": {"doubts": ["A stretch of its way has no located saddle, and a higher one may lie there.", "The step C₅H₁₃O₃Si* + H* → C₅H₁₄O₃Si uses up a cell's 2 remaining acidic H, so by itself it can take at most 2 of its 4 molecules, and only thins the layer.", "The layer is crowded, in that its weakest molecule gains 0.3 eV less than a lone one in r²SCAN+rVV10. Any one molecule's loss can relieve that, so a fast loss may only thin the layer."]}}, "loss_by_H₂": {"equation": "C₅H₁₃O₂Si* + H₂ → C₅H₁₄O₂Si + H*", "doubts": ["Some of these results are doubtful; see the notes after them."], "top_eV": {"r²SCAN+rVV10": 2.55, "rev-vdW-DF2": 2.5, "optB88-vdW": 2.57, "HSE06-D3(BJ)": 2.55, "ωB97M-V": 2.64, "spread": "0.14 eV (5%)"}, "reaction_energy_with_the_by_product_in_the_gas_eV": {"r²SCAN+rVV10": 2.1, "rev-vdW-DF2": 1.87, "optB88-vdW": 2.33, "HSE06-D3(BJ)": 1.99, "ωB97M-V": 2.19, "spread": "0.46 eV (22%)"}, "vibrations": "calculated", "log10_rate_per_molecule_per_second": {"r²SCAN+rVV10": [-28.0, -22.1, -18.1], "rev-vdW-DF2": [-27.4, -21.6, -17.6], "optB88-vdW": [-28.2, -22.2, -18.2], "HSE06-D3(BJ)": [-28.0, -22.1, -18.0], "ωB97M-V": [-29.0, -22.9, -18.7], "spread": [1.6, 1.3, 1.1]}, "notes_on_the_results": {"doubts": ["This is of H₂'s binding. No bound state of the whole molecule was found.", "The layer is crowded, in that its weakest molecule gains 0.3 eV less than a lone one in r²SCAN+rVV10. Any one molecule's loss can relieve that, so a fast loss may only thin the layer."]}}, "notes_on_the_results": {"doubts": ["By r²SCAN+rVV10 this form wouldn't be taken up in 100 s at 100 Pa and then stay for a second, between 100 and 300 °C, so the layer may not form."]}}}, "precursor_on_a_full_layer": {"Mo(110)": {"note": "These take the layer as given, though r²SCAN+rVV10 doesn't show it to stay at 150 or 250 or 350 °C.", "cell": "1.54 nm², with 163 atoms in the slab and its layer, 2×2 k-points and a cutoff of 540 eV", "whole_molecule": {"held_by": "no bond or hydrogen bond, going by distances", "shortest_distances_Å": {"its C to an inhibitor's H": 2.64}, "height_of_its_Ru_above_the_undisturbed_layer's_highest_heavy_atom_Å": 1.5, "bader_charge_of_the_bound_molecule_e": -0.01, "binding_energy_eV": {"r²SCAN+rVV10": -0.69, "rev-vdW-DF2": -0.59, "optB88-vdW": -0.84, "spread": "0.25 eV (36%)"}, "vibrations": "estimated", "desorption": {"log10_prefactor_per_second_at_250_C": 17.6, "log10_rate_constant_per_second": {"r²SCAN+rVV10": [10.7, 12.0, 12.9], "rev-vdW-DF2": [11.9, 13.0, "at once"], "optB88-vdW": [8.8, 10.5, 11.6], "spread": [3.1, 2.5, null]}}}, "fastest_reaction_by_r²SCAN+rVV10_at_250_C": {"equation": "Ru(tmm)(CO)₃ → C₇H₅O₃Ru* + H*, by C–H scission", "doubts": ["Some of these results are doubtful; see the notes after them."], "sort": "scission of one of its C–H bonds", "lengths_at_its_top_Å": {"C–H, parting": 1.56}, "barrier_eV": {"r²SCAN+rVV10": 0.88, "rev-vdW-DF2": 1.03, "optB88-vdW": 1.21, "spread": "0.33 eV (37%)"}, "reaction_energy_eV": {"r²SCAN+rVV10": -0.53, "rev-vdW-DF2": -0.22, "optB88-vdW": -0.32, "spread": "0.31 eV (58%)"}, "vibrations": "estimated", "log10_prefactor_per_second_at_250_C": 11.3, "notes_on_the_results": {"doubts": ["By r²SCAN+rVV10 at 250 °C its H could return within a second, so its rate holds only if that H is carried off.", "Its saddle wasn't followed down to the reactants and the products."]}}, "log10_rate_of_the_fastest_reaction_per_site_per_second": {"r²SCAN+rVV10": [-2.7, -2.7, -2.6], "rev-vdW-DF2": [-5.7, -5.1, -4.6], "optB88-vdW": [-4.7, -4.3, -4.0], "spread": [3.0, 2.4, 2.0]}}, "SiO₂": {"note": "These take the layer as given, though r²SCAN+rVV10 doesn't show it to stay at 150 or 250 or 350 °C.", "cell": "1.45 nm², with 181 atoms in the slab and its layer, 1×1 k-points and a cutoff of 540 eV", "whole_molecule": {"held_by": "no bond or hydrogen bond, going by distances", "shortest_distances_Å": {"its H to an inhibitor's O": 2.31}, "height_of_its_Ru_above_the_undisturbed_layer's_highest_heavy_atom_Å": 2.4, "bader_charge_of_the_bound_molecule_e": -0.01, "binding_energy_eV": {"r²SCAN+rVV10": -0.45, "rev-vdW-DF2": -0.4, "optB88-vdW": -0.62, "HSE06-D3(BJ)": -0.46, "ωB97M-V": -0.5, "spread": "0.22 eV (49%)"}, "vibrations": "estimated", "desorption": {"log10_rate_constant_per_second": {"r²SCAN+rVV10": ["at once", "at once", "at once"], "rev-vdW-DF2": ["at once", "at once", "at once"], "optB88-vdW": [11.5, 12.7, "at once"], "HSE06-D3(BJ)": ["at once", "at once", "at once"], "ωB97M-V": [12.9, "at once", "at once"]}}}, "fastest_reaction_by_r²SCAN+rVV10_at_250_C": {"equation": "[C₅H₁₃O₂Si]* + Ru(tmm)(CO)₃ → [C₅H₁₃O₂Si]Ru(tmm)(CO)₂* + CO, where the inhibitor's group is in square brackets", "doubts": ["Some of these results are doubtful; see the notes after them."], "sort": "an attack at a lone pair of the inhibitor's O", "lengths_at_its_top_Å": {"Ru–C, parting": 2.89, "Ru–O, forming": 2.84}, "barrier_eV": {"r²SCAN+rVV10": 1.73, "rev-vdW-DF2": 1.77, "optB88-vdW": 1.65, "HSE06-D3(BJ)": 1.81, "ωB97M-V": 1.56, "spread": "0.25 eV (14%)"}, "reaction_energy_with_the_by_product_in_the_gas_eV": {"r²SCAN+rVV10": 1.23, "rev-vdW-DF2": 1.31, "optB88-vdW": 1.04, "HSE06-D3(BJ)": 1.27, "ωB97M-V": 0.89, "spread": "0.42 eV (34%)"}, "desorption_barrier_of_the_by_product_eV": {"r²SCAN+rVV10": 0.12, "rev-vdW-DF2": 0.07, "optB88-vdW": 0.14, "HSE06-D3(BJ)": 0.09, "ωB97M-V": 0.12, "spread": "0.07 eV (58%)"}, "vibrations": "estimated", "log10_prefactor_per_second_at_250_C": 13.0, "notes_on_the_results": {"doubts": ["Its saddle wasn't followed down to the reactants and the products."]}}, "log10_rate_of_the_fastest_reaction_per_site_per_second": {"r²SCAN+rVV10": [-16.6, -13.6, -11.5], "rev-vdW-DF2": [-17.6, -14.4, -12.2], "optB88-vdW": [-13.6, -11.2, -9.5], "HSE06-D3(BJ)": [-17.5, -14.3, -12.1], "ωB97M-V": [-13.9, -11.4, -9.6], "spread": [4.0, 3.2, 2.7]}}}, "precursor_on_a_layer_with_one_molecule_missing": {"Mo(110)": {"note": "These take the layer as given, though r²SCAN+rVV10 doesn't show it to stay at 150 or 250 or 350 °C.", "cell": "1.54 nm², with 138 atoms in the slab and its layer, 2×2 k-points and a cutoff of 540 eV", "doubts": ["Some of these results are doubtful; see the notes after them."], "not_searched": ["No further reaction was searched, since in the learned potential the precursor reacts freely with the face itself."], "whole_molecule": {"held_by": "bonding of its C to the face's Mo, bonding of its Ru to the face's Mo, bonding of its O to the face's Mo and bonding of its H to the face's Mo", "shortest_distances_Å": {"its C to the face's Mo": 2.09, "its Ru to the face's Mo": 2.61}, "height_of_its_Ru_above_the_undisturbed_layer's_highest_heavy_atom_Å": -3.0, "bader_charge_of_the_bound_molecule_e": -3.28, "binding_energy_eV": {"r²SCAN+rVV10": -5.48, "rev-vdW-DF2": -4.87, "optB88-vdW": -4.69, "spread": "0.79 eV (14%)"}, "vibrations": "estimated", "desorption": {"log10_prefactor_per_second_at_250_C": 20.2, "log10_rate_constant_per_second": {"r²SCAN+rVV10": [-45.1, -32.6, -24.1], "rev-vdW-DF2": [-37.9, -26.8, -19.3], "optB88-vdW": [-35.7, -25.0, -17.8], "spread": [9.4, 7.6, 6.3]}}}, "fastest_reaction_by_r²SCAN+rVV10_at_250_C": {"equation": "Ru(tmm)(CO)₃ → Ru(tmm)(CO)₂* + CO*", "doubts": ["Some of these results are doubtful; see the notes after them."], "sort": "scission of its Ru–CO bond", "lengths_at_its_top_Å": {"Ru–C, parting": 2.67}, "barrier_eV": {"r²SCAN+rVV10": 0.72, "rev-vdW-DF2": 0.63, "optB88-vdW": 0.61, "spread": "0.11 eV (15%)"}, "top_eV": {"r²SCAN+rVV10": -4.76, "rev-vdW-DF2": -4.24, "optB88-vdW": -4.08, "spread": "0.68 eV (14%)"}, "reaction_energy_eV": {"r²SCAN+rVV10": -4.76, "rev-vdW-DF2": -4.25, "optB88-vdW": -4.08, "spread": "0.68 eV (14%)"}, "vibrations": "estimated", "log10_prefactor_per_second_at_250_C": 13.2, "notes_on_the_results": {"doubts": ["By r²SCAN+rVV10 at 250 °C its product mostly falls back, so its rate rests on the assumed further step, and would be higher if that is quicker, as when its parts move apart on the metal or one of them desorbs.", "The search moved inhibitors by up to 1.6 Å across the face, and the energies include that. No barrier to those moves was calculated, so the layer may block more than this shows."]}}, "notes_on_the_results": {"doubts": ["It counts as whole here, but has taken so much charge from the surface that it has all but reacted."]}}, "SiO₂": {"note": "These take the layer as given, though r²SCAN+rVV10 doesn't show it to stay at 150 or 250 or 350 °C.", "cell": "1.45 nm², with 161 atoms in the slab and its layer, 1×1 k-points and a cutoff of 540 eV", "whole_molecule": {"held_by": "no bond or hydrogen bond, going by distances", "shortest_distances_Å": {"its H to the face's O": 2.3}, "height_of_its_Ru_above_the_undisturbed_layer's_highest_heavy_atom_Å": -0.2, "bader_charge_of_the_bound_molecule_e": -0.01, "binding_energy_eV": {"r²SCAN+rVV10": -0.84, "rev-vdW-DF2": -0.77, "optB88-vdW": -1.09, "HSE06-D3(BJ)": -0.84, "ωB97M-V": -0.88, "spread": "0.32 eV (38%)"}, "vibrations": "estimated", "desorption": {"log10_prefactor_per_second_at_250_C": 17.6, "log10_rate_constant_per_second": {"r²SCAN+rVV10": [8.9, 10.6, 11.7], "rev-vdW-DF2": [9.7, 11.2, 12.2], "optB88-vdW": [6.0, 8.2, 9.7], "HSE06-D3(BJ)": [8.8, 10.5, 11.6], "ωB97M-V": [8.4, 10.2, 11.4], "spread": [3.7, 3.0, 2.5]}}}, "other_reactions": [{"equation": "O–H* + Ru(tmm)(CO)₃ → O–Ru(CO)₃(tmm·H)*", "doubts": ["Some of these results are doubtful; see the notes after them."], "r²SCAN+rVV10": {"reaction_energy_eV": -0.36}, "notes_on_the_results": {"doubts": ["At 250 °C its product mostly falls back.", "Its saddle wasn't followed down to the reactants and the products."]}}, {"equation": "[C₅H₁₃O₂Si]* + Ru(tmm)(CO)₃ → [C₅H₁₃O₂Si]Ru(tmm)(CO)₂* + CO, where the inhibitor's group is in square brackets", "doubts": ["Some of these results are doubtful; see the notes after them."], "r²SCAN+rVV10": {"reaction_energy_with_the_by_product_in_the_gas_eV": 1.01}, "notes_on_the_results": {"doubts": ["Its saddle wasn't followed down to the reactants and the products."]}}]}}, "comparison": {"about": "These are calculated steps on ideal slabs, and no forecast of whether or where a film grows, even where the methods agree. A rule that we built on such steps called 22 of 50 published cases of selective deposition rightly (44%), where always saying “no selectivity” gets 25. What follows comes from the same states as the rates above. The precursor's uptake is how often an empty site gains it for at least a second. Where the bound molecule stays that long, every collision is assumed to count, less any that a calculated saddle before that state turns back. Otherwise it's the collisions times the chance of its likeliest reaction that leaves its central atom there. It has a range where a product can fall back or carry that atom off, or where the whole molecule, if it ignored its neighbours, would fill most sites but leaves within a second, as the further step that uses that state up takes a second or no time. Where r²SCAN+rVV10 has a by-product leave within that second, its calculated exit is the further step, and gives no range. By our own criterion the inhibitor stays where a lone molecule takes the layer's form within 100 s at 100 Pa, and then can't return to the gas within a second. A form that loses an H to a metal, or an acidic one to a bare metallic nitride's N or a metal's adsorbed O (whose hop to the metal is assumed), stays instead unless it's over 0.2 eV uphill in free energy, with that H adsorbed or gone as H₂ at 0.1 Pa, and always where we lack the H's energy. The layer is then taken to be complete, unless heat removes one of its molecules, or takes one over the top of a scission on a metal (other than a β hydrogen's), within a second, which may only thin it, and the precursor then has no rate. Nor has it where a form that wouldn't last crosses such a top, or loses one of two fragments other than H, sooner than it returns to the gas. Otherwise, where no form stays the surface is taken to be clean, though a few molecules may still break there, and where only another form does, whose layer wasn't calculated, the precursor has no rate. A layer is full by our own cut-off on what a further molecule gains, and a missing molecule's site is as it was before the inhibitor came. Further bonds, cross-links and reactions of a molecule's leftover ligands are left out, and only a few sorts of loss were searched. A form that has given off a by-product is assumed not to return, though on a hydroxylated oxide it might, by taking a neighbouring OH's proton.", "the_inhibitor's_fate": {"Mo(110)": {"note": "These leave out a possible way of decomposing, which wasn't searched.", "r²SCAN+rVV10": ["thins or decomposes", "thins or decomposes", "thins or decomposes"], "rev-vdW-DF2": ["thins or decomposes", "thins or decomposes", "thins or decomposes"], "optB88-vdW": ["thins or decomposes", "thins or decomposes", "thins or decomposes"]}, "SiO₂": {"r²SCAN+rVV10": ["reacts too slowly to stay", "reacts too slowly to stay", "reacts too slowly to stay"], "rev-vdW-DF2": ["reacts too slowly to stay", "reacts too slowly to stay", "reacts too slowly to stay"], "optB88-vdW": ["reacts too slowly to stay", "stays", "stays"], "HSE06-D3(BJ)": ["reacts too slowly to stay", "reacts too slowly to stay", "reacts too slowly to stay"], "ωB97M-V": ["reacts too slowly to stay", "reacts too slowly to stay", "reacts too slowly to stay"]}}, "log10_of_the_precursor's_uptake_on_Mo(110)_over_that_on_SiO₂": {"without the inhibitor": {"r²SCAN+rVV10": [7.6, 8.0, "7.0 to 9.6"], "rev-vdW-DF2": [8.5, "7.9 to 9.6", "7.5 to 11.0"], "optB88-vdW": [4.5, "4.7 to 6.4", "4.8 to 8.3"], "spread": [4.0, 3.3, 2.7]}}, "at_250_C": {"the inhibitor": "By r²SCAN+rVV10, on Mo(110) the inhibitor thins or decomposes, and on SiO₂ it reacts too slowly to stay. On Mo(110) heat breaks up a better-held molecule of the layer in very roughly 10^-5 s (C₅H₁₃O₂Si* → C₃H₇* + C₂H₆O₂Si*, +0.3 eV), though its fragments may rejoin. What that leaves can differ from the calculated gap. On Mo(110) the layer is of what a lone molecule went on to become (Si(nPr)(OMe)₃ → SiC₅H₁₃O₂* + CH₂O* + ½ H₂) after scission of one of its C–H bonds, which might not happen in a crowd. On SiO₂ the inhibitor would react in about 10^3.2 s, so a longer dose or a slightly lower barrier would leave some of it. By optB88-vdW, on SiO₂ it stays.", "without the inhibitor": "By r²SCAN+rVV10, on Mo(110) the precursor binds by 5.7 eV and stays, and is assumed to be taken up at every collision, which is an upper limit, as any barrier on its way in is left out. On Mo(110) its bound state already has a bond far longer than in the gas, and so is partly reacted. On SiO₂ the precursor is taken up by reacting (O–H* + Ru(tmm)(CO)₃ → O–Ru(CO)₃(tmm·H)*), at about 10^-4 s⁻¹. Its calculated uptake is at least tenfold faster on Mo(110) by all 3 methods."}}, "run_times": {"about": "Measured hours of all the calculations that this pair draws on, most of which other records share. A card is a GPU.", "programs": ["dft", "dft", "PET-MAD-S 1.6.0", "dft-python", "simple-dftd3 1.7"], "r²SCAN+rVV10": {"core_hours": 2720.13, "card_hours": 0.33}, "rev-vdW-DF2": {"core_hours": 250.56}, "optB88-vdW": {"core_hours": 222.95}, "HSE06-D3(BJ)": {"core_hours": 3.44, "card_hours": 0.26}, "ωB97M-V": {"core_hours": 17.34, "card_hours": 0.55}, "searches, and other runs": {"core_hours": 823.83, "card_hours": 0.27}}}